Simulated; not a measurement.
{"formula": "Sc2NiIrGa4", "space_group": "Amm2", "property": "Mössbauer parameters", "of": {"nucleus": "193Ir"}, "method": {"name": "r²SCAN", "program": "dft", "known_error": "These runs use's own PAW data, which differ from the ground state's."}, "notes": ["Spin–orbit coupling is left out, which can move the gradients at and beside Ir. In our tests it moved some heavy elements' by next to nothing, and Bi's in Bi₂Se₃ by over half."], "structure": {"cell": {"a": 6.573, "b": 4.076, "c": 9.594}, "sites": [["Sc", "2a", 0, 0, 0], ["Sc", "2b", 0.5, 0, 0.1559], ["Ni", "2a", 0, 0, 0.2818], ["Ir", "2b", 0.5, 0, 0.8689], ["Ga", "4c", 0.1912, 0, 0.7114], ["Ga", "4c", 0.2907, 0, 0.4398]], "relaxed_in": "r²SCAN", "starting_structure": "a calculated one from the Open Quantum Materials Database"}, "values": {"sites": {"Ir": {"isomer_shift_mm_per_s": 0.55, "quadrupole_splitting_mm_per_s": 1.43, "Vzz_1e21_V_per_m2": 9.22, "asymmetry": 0.19, "Vzz_axis": "along a"}}}, "ground_state": {"method": "r²SCAN", "program": "dft", "energy_above_hull_meV_per_atom": 16, "magnetic_order": "none"}, "notes_on_the_results": {"notes": ["The parameters are for atoms at rest. Velocities are for the γ ray of 73 keV. The splitting has the sign of eQVzz, for the ground level's tabulated quadrupole moment Q of +751 mb (Stone, IAEA, INDC(NDS)-0833, 2021).", "By Löwdin's projections in the DFT code, Ir's d orbitals hold 8.12 electrons, and dxy + dx²−y² − (dxz + dyz)/2 − dz² is +0.08, with z along the axis of Vzz. These counts move charge from anions to cations, so they compare only between sites with like neighbours, and to about 0.03 electron. A positive imbalance makes Vzz more positive, but uneven p orbitals, which aren't counted, often outweigh it.", "The isomer shift is against Ir metal, from the density at the nucleus by a straight line that is fitted to the measured shifts of 7 sites. So few sites make the known error itself unsure, and five of them are complex ions, which we calculated in salts of our own choice."]}, "run_times": {"this_property": ["r²SCAN single point with electric field gradients (8 atoms, 3,240 k-points): 2.8 min on 4 vCPUs (Intel Xeon).", "r²SCAN single point with electric field gradients on a coarser k-mesh as a check (8 atoms, 1,536 k-points): 72 s on 4 vCPUs (Intel Xeon).", "r²SCAN single point (8 atoms, 800 k-points): 56 s on 4 vCPUs (AMD EPYC).", "Together these used 20 vCPU-minutes."]}}